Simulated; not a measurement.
{"molecule": "Si(SiMe3)Cl3", "what": "The cross section and rate for the ionisation of trichloro(trimethylsilyl)silane by electrons, with its polarisability, in the gas", "formula": "C3H9Cl3Si2", "ligands": {"SiMe3": "trimethylsilyl"}, "about": "Each species is calculated as one molecule in vacuum, in its lowest form found. Molecules are chosen to fill series, and some have never been made.", "series": ["The ions of M(SiMe3)Cl3, in the gas", "The ions of SiCl3X, in the gas", "The ions of Si(SiMe3)X3, in the gas"], "method": {"structure": "The lowest form found of the neutral, a singlet, from starts that the learned potential OrbMol-v2 proposed. It was relaxed in ωB97X-D3(BJ), in PySCF.", "cross_section": "The binary-encounter-Bethe (BEB) model of Kim and Rudd (Phys. Rev. A 50, 3954), a formula with no fitted constant, on the binding and kinetic energies of Hartree–Fock orbitals from PySCF 2.15.1. Those are in def2-TZVP. The level with the largest share (95%) of the orbital that ωB97X-D3(BJ)'s ion lacks is moved to ωB97M-V's vertical ionisation energy, as is any that lies above that, and the others keep Hartree–Fock's energies, which are often too deep. The rates depend strongly on those levels, so they're rougher than the peak. It's the total over all the ions that a collision gives, but leaves out excitation followed by autoionisation. Orbitals of like energies are listed together. Atoms beyond Ne have that basis uncontracted, and SBKJC core potentials, after Huo and Kim (Chem. Phys. Lett. 319, 576). Ionisation from those cores is left out.", "on_G₀W₀'s_levels": "The same sum, on ωB97X-D3(BJ)'s orbitals in that basis, with their binding energies from PySCF's G₀W₀ (density-fitted, by analytic continuation), and with no level moved. Each estimates a band of the photoelectron spectrum, without spin–orbit coupling, though beyond about 20 eV a real band often breaks up into satellites. Levels that DFT puts deeper than 40 eV only keep DFT's energies, and are marked so. A level's make-up is Löwdin's, in the free atoms' orbitals.", "dipole_and_polarisability": "ωB97M-V without its VV10 term, in PySCF, with all electrons in x2c-TZVPPall and diffuse functions. The polarisability is the electronic part alone, from the dipole in small static fields."}, "checks_against_measurements": ["On 13 measured peak cross sections of main-group molecules (etchants, CO2 and halides of Si, Ga, Ge and Sn), BEB on Hartree–Fock's levels is off by a mean of 1.54 Å² (20.6%), and it misses the limits that were set beforehand (20% in values, 50% in their differences, and 85% of those with the right sign). Its mean signed error is -9.8%, and its largest is 3.71 Å². Its differences between related molecules are 38% off, and 10 of the 11 that are clearly not zero have the right sign. On those 13, BEB on G₀W₀'s levels is off by 22.7%, and misses the limits too. On 7 more (alcohols, oxides of nitrogen and C2H2), which are too few to judge, the two are off by 12.5% and 20.6%, or 16.1% and 19.5% with a rough value for SiMe4.", "The rates, and the cross sections away from the peak, aren't checked.", "On 240 measured photoelectron bands up to 20 eV, of 50 small closed-shell molecules with no metal (matched in order), G₀W₀ is off by a mean of 0.24 eV (1.6%) and at most 1.0 eV, which passes the limit of 3% that was set beforehand. On 58 measured first bands of closed shells, many with heavy atoms, G₀W₀ is off by a mean of 0.15 eV (1.3%) and at most 0.5 eV, which passes the limit of 3% that was set beforehand. Radicals' aren't checked.", "On 16 measured polarisabilities (of hydrides, halides, three metallocenes and OsO4), ωB97M-V is off by a mean of 0.31 Å³ (3.6%), which passes the limit of 6% that was set beforehand, as do its trends. It had no case like this one, so this counts as unchecked."], "vertical_ionisation_energy_eV": {"ωB97M-V": 9.74, "PBE0-D3(BJ)": 9.5, "r²SCAN-D4": 9.32, "B2GP-PLYP-D3(BJ)": 9.7, "CCSD(T)": 9.86}, "Hartree–Fock_orbitals_[binding_eV,kinetic_eV,electrons]": [[10.6, 22.7, 2, "moved to the ionisation energy"], [12.3, 24.9, 2], [12.3, 28.1, 4], [12.7, 24.4, 4], [13.4, 22.7, 4], [14.2, 21.4, 2], [15.0, 25.7, 6], [15.6, 22.9, 8], [16.0, 22.1, 2], [17.3, 19.6, 2], [19.5, 15.4, 2], [25.5, 33.0, 4], [26.7, 28.0, 2], [29.8, 14.8, 4], [30.9, 12.4, 2], [305.2, 435.9, 6]], "BEB_cross_section_Å²": {"10 eV": 0.0438, "12 eV": 0.394, "15 eV": 2.29, "20 eV": 7.88, "30 eV": 15.7, "50 eV": 22.0, "70 eV": 23.1, "100 eV": 22.2, "200 eV": 17.2, "500 eV": 9.88, "1000 eV": 5.92}, "its_peak": {"eV": 70, "Å²": 23.1}, "BEB_rate_coefficient_for_Maxwellian_electrons_m³_per_s": {"kT = 2 eV": {"value": 3.7e-16, "with_the_methods'_highest_and_lowest_ionisation_energies": [3.6e-16, 4.2e-16]}, "kT = 3 eV": {"value": 3.6e-15, "with_the_methods'_highest_and_lowest_ionisation_energies": [3.5e-15, 3.8e-15]}, "kT = 5 eV": {"value": 2.7e-14, "with_the_methods'_highest_and_lowest_ionisation_energies": [2.7e-14, 2.8e-14]}, "kT = 10 eV": {"value": 1.5e-13, "with_the_methods'_highest_and_lowest_ionisation_energies": [1.5e-13, 1.6e-13]}}, "on_G₀W₀'s_levels": {"G₀W₀_levels_[binding_eV,kinetic_eV,electrons,make-up]": [[10.0, 23.2, 2, "37% Cl 3p, 33% Si 3p"], [11.5, 25.2, 2, "100% Cl 3p"], [11.5, 28.5, 4, "63% C 2p"], [11.9, 24.8, 4, "90% Cl 3p"], [12.6, 22.8, 4, "98% Cl 3p"], [13.2, 21.6, 2, "63% Cl 3p"], [14.1, 26.4, 6, "53% C 2p, 34% H 1s"], [14.5, 22.6, 4, "49% Cl 3p, 23% C 2p"], [14.8, 22.8, 6, "48% C 2p, 26% H 1s"], [16.0, 19.8, 2, "36% C 2p, 22% Cl 3p"], [17.7, 15.7, 2, "32% Cl 3p, 31% Si 3s"], [22.4, 33.9, 4, "52% C 2s, 37% H 1s"], [23.3, 27.9, 2, "48% C 2s, 31% H 1s"], [25.1, 15.0, 4, "85% Cl 3s"], [26.1, 12.2, 2, "74% Cl 3s"], [279.3, 435.5, 6, "99% C 1s", "DFT's"]], "BEB_cross_section_Å²": {"12 eV": 0.482, "15 eV": 3.32, "20 eV": 9.86, "30 eV": 18.6, "50 eV": 25.1, "70 eV": 26.0, "100 eV": 24.8, "200 eV": 19.0, "500 eV": 10.8, "1000 eV": 6.45}, "its_peak": {"eV": 68, "Å²": 26.1}, "BEB_rate_coefficient_for_Maxwellian_electrons_m³_per_s": {"kT = 2 eV": 4.8e-16, "kT = 3 eV": 4.6e-15, "kT = 5 eV": 3.4e-14, "kT = 10 eV": 1.8e-13}, "agreement": "Its first level, at 10.05 eV, is 3% above ωB97M-V's vertical ionisation energy. Its peak is 13% above that on Hartree–Fock's levels, and its rate at kT = 3 eV is 29% above theirs."}, "in_ωB97M-V": {"dipole_moment_D": 3.04, "mean_polarisability_Å³": 19.5}, "atoms_in_ωB97X-D3(BJ)_Å": "Si 0.000 0.000 0.000; C 3.006 -0.568 1.430; Si 2.226 -0.590 -0.269; C 2.999 0.678 -1.403; C 2.252 -2.301 -1.021; H 4.072 -0.843 1.370; H 2.506 -1.282 2.103; H 2.936 0.433 1.883; H 4.064 0.450 -1.569; H 2.930 1.689 -0.971; H 2.496 0.691 -2.383; H 1.747 -3.028 -0.367; H 1.743 -2.310 -1.998; H 3.289 -2.641 -1.173; Cl -0.995 0.014 -1.791; Cl -0.186 1.869 0.819; Cl -0.977 -1.310 1.237", "run_times": ["ωB97X-D3(BJ) relaxations of a neutral species, with its vibrations, and its single points in four functionals and with spin–orbit coupling, and its ions at that structure, its Hartree–Fock orbitals and its dipole in small fields, in PySCF (17 atoms): 1,153 s on 8 vCPUs (AMD EPYC).", "ωB97X-D3(BJ) single points of a neutral and its cation, with the neutral's Hartree–Fock orbitals and G0W0 levels, in PySCF (17 atoms): 308 s on 8 vCPUs (AMD EPYC)."]}